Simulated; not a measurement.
{"material": "amorphous Sc₀.₈B₀.₂O₁.₅ on GaN", "family": "amorphous insulators on GaN and silicon carbide", "design": {"channel": "GaN", "host": "Sc", "guest": "B", "share": 0.2, "nitrogen": 0}, "what": "one periodic stack of amorphous Sc₀.₈B₀.₂O₁.₅ and GaN(0001), with two interfaces", "formula": "Ga120Sc37B9H18N120O78", "method": "Quenched from the melt with the learned potential PET-MAD, and partly relaxed in r²SCAN with the channel's inner planes held. The barriers use this stack's line-up, HSE06 edges for the channel, and dielectric-dependent PBE0 edges for the vibrating glass. The channel is two mirrored halves, whose backs are capped with hydrogen and face each other across a gap.", "check_against_measurements": {"summary": "Barriers for holes were compared with 18 photoemission values from three groups, mostly of simple oxides on GaN. A change of insulator within one group's values was 0.63 eV off, against 1.03 eV for predicting no change, but among the metal oxides alone it was hardly better than predicting no change. Barriers for electrons failed the same check (1.6 eV off, no better than no change), and oxynitrides, the interface's own dipole and the other properties are unchecked.", "properties": {"barrier for holes": {"bar": "missed, with an error in a change of 0.63 eV, where 0.5 was allowed and predicting no change gives 1.03", "least_change_taken_as_resolved": "0.65 eV"}}, "failed": {"barrier for electrons": "an error in a change of 1.63 eV, against a bar of 0.50 and 1.60 for predicting no change"}}, "known_limit": "Against 12 measured cases on GaN and SiC, ten of this method's conduction edges were within about 0.8 eV, as often high as low. MgO's was about 3 eV too low, and that of an oxide of Al and Ti 1.5 eV too high. So a change in the barrier for electrons between insulators was no better than predicting none.", "caveats": ["By our own rule, a cell is partly crystallised if its cations' strongest Bragg peak is over half a perfect crystal's. Glassy ones have 0.15 to 0.4 of it, and some lie between.", "The hybrid's gaps of these glasses can miss those of real films by about 2 eV either way. Silica's is 9.9 eV against a measured 8.9 (Afanas'ev and Stesmans, 2000), and MgO's barriers on GaN are 2.3 eV for holes and 0.1 for electrons, against a measured 1.2 and 2.8 (Supardan and colleagues, 2019)."], "quench_ps": 13.8, "partly_crystallised": false, "strongest_bragg_peak_of_the_cations": 0.303, "barriers_ev": {"electrons": 1.799, "holes": 1.48}, "r2scan_gap_at_one_k_point_ev": 2.301, "largest_force_left_ev_angstrom": 0.134, "structure_from_learned_potential": {"lattice_angstrom": [[9.567, 5.524, 0.0], [-9.567, 5.524, 0.0], [0.0, 0.0, 46.765]], "sites_fractional": [["Ga", 0.0011, 0.5024, 0.5986], ["Ga", 0.1723, 0.8372, 0.5979], ["Ga", 0.0049, 0.007, 0.5998], ["Ga", 0.1725, 0.3372, 0.6008], ["Ga", 0.336, 0.6676, 0.5991], ["Ga", 0.3363, 0.1694, 0.6007], ["Ga", 0.5058, 0.5075, 0.6011], ["Ga", 0.6732, 0.8387, 0.602], ["Ga", 0.507, 0.0062, 0.6005], ["Ga", 0.6693, 0.3356, 0.5998], ["Ga", 0.8344, 0.6707, 0.5994], ["Ga", 0.8371, 0.1705, 0.5993], ["N", 0.1695, 0.6693, 0.5854], ["N", 0.3391, 0.0043, 0.586], ["N", 0.1711, 0.1706, 0.5861], ["N", 0.3379, 0.502, 0.586], ["N", 0.5049, 0.8371, 0.5877], ["N", 0.5025, 0.3379, 0.5876], ["N", 0.67, 0.6722, 0.5862], ["N", 0.8372, 0.0034, 0.5861], ["N", 0.6708, 0.1708, 0.5856], ["N", 0.8343, 0.5041, 0.5858], ["N", 0.0033, 0.8375, 0.5867], ["N", 0.0054, 0.3369, 0.5867], ["Ga", 0.1671, 0.6668, 0.544], ["Ga", 0.3347, 0.0011, 0.5444], ["Ga", 0.1674, 0.1673, 0.5446], ["Ga", 0.334, 0.4998, 0.5445], ["Ga", 0.5012, 0.8341, 0.5452], ["Ga", 0.5002, 0.3342, 0.5452], ["Ga", 0.6667, 0.6674, 0.5447], ["Ga", 0.8335, 0.9999, 0.5446], ["Ga", 0.6671, 0.1671, 0.5443], ["Ga", 0.8331, 0.5004, 0.5443], ["Ga", 0.0001, 0.8339, 0.5445], ["Ga", 0.001, 0.3335, 0.5446], ["N", 0.0, 0.5, 0.5307], ["N", 0.1667, 0.8333, 0.5307], ["N", 0.0, 0.0, 0.5307], ["N", 0.1667, 0.3333, 0.5307], ["N", 0.3333, 0.6667, 0.5307], ["N", 0.3333, 0.1667, 0.5307], ["N", 0.5, 0.5, 0.5307], ["N", 0.6667, 0.8333, 0.5307], ["N", 0.5, 0.0, 0.5307], ["N", 0.6667, 0.3333, 0.5307], ["N", 0.8333, 0.6667, 0.5307], ["N", 0.8333, 0.1667, 0.5307], ["Ga", 0.0, 0.5, 0.4889], ["Ga", 0.1667, 0.8333, 0.4889], ["Ga", 0.0, 0.0, 0.4889], ["Ga", 0.1667, 0.3333, 0.4889], ["Ga", 0.3333, 0.6667, 0.4889], ["Ga", 0.3333, 0.1667, 0.4889], ["Ga", 0.5, 0.5, 0.4889], ["Ga", 0.6667, 0.8333, 0.4889], ["Ga", 0.5, 0.0, 0.4889], ["Ga", 0.6667, 0.3333, 0.4889], ["Ga", 0.8333, 0.6667, 0.4889], ["Ga", 0.8333, 0.1667, 0.4889], ["N", 0.1667, 0.6667, 0.4752], ["N", 0.3333, 1.0, 0.4752], ["N", 0.1667, 0.1667, 0.4752], ["N", 0.3333, 0.5, 0.4752], ["N", 0.5, 0.8333, 0.4752], ["N", 0.5, 0.3333, 0.4752], ["N", 0.6667, 0.6667, 0.4752], ["N", 0.8333, 1.0, 0.4752], ["N", 0.6667, 0.1667, 0.4752], ["N", 0.8333, 0.5, 0.4752], ["N", 0.0, 0.8333, 0.4752], ["N", 1.0, 0.3333, 0.4752], ["Ga", 0.1667, 0.6667, 0.4334], ["Ga", 0.3333, 1.0, 0.4334], ["Ga", 0.1667, 0.1667, 0.4334], ["Ga", 0.3333, 0.5, 0.4334], ["Ga", 0.5, 0.8333, 0.4334], ["Ga", 0.5, 0.3333, 0.4334], ["Ga", 0.6667, 0.6667, 0.4334], ["Ga", 0.8333, 1.0, 0.4334], ["Ga", 0.6667, 0.1667, 0.4334], ["Ga", 0.8333, 0.5, 0.4334], ["Ga", 0.0, 0.8333, 0.4334], ["Ga", 1.0, 0.3333, 0.4334], ["N", 0.0, 0.5, 0.4197], ["N", 0.1667, 0.8333, 0.4197], ["N", 0.0, 0.0, 0.4197], ["N", 0.1667, 0.3333, 0.4197], ["N", 0.3333, 0.6667, 0.4197], ["N", 0.3333, 0.1667, 0.4197], ["N", 0.5, 0.5, 0.4197], ["N", 0.6667, 0.8333, 0.4197], ["N", 0.5, 0.0, 0.4197], ["N", 0.6667, 0.3333, 0.4197], ["N", 0.8333, 0.6667, 0.4197], ["N", 0.8333, 0.1667, 0.4197], ["Ga", 0.0, 0.5, 0.3778], ["Ga", 0.1667, 0.8333, 0.3778], ["Ga", 0.0, 0.0, 0.3778], ["Ga", 0.1667, 0.3333, 0.3778], ["Ga", 0.3333, 0.6667, 0.3778], ["Ga", 0.3333, 0.1667, 0.3778], ["Ga", 0.5, 0.5, 0.3778], ["Ga", 0.6667, 0.8333, 0.3778], ["Ga", 0.5, 0.0, 0.3778], ["Ga", 0.6667, 0.3333, 0.3778], ["Ga", 0.8333, 0.6667, 0.3778], ["Ga", 0.8333, 0.1667, 0.3778], ["N", 0.1667, 0.6667, 0.3641], ["N", 0.3333, 1.0, 0.3641], ["N", 0.1667, 0.1667, 0.3641], ["N", 0.3333, 0.5, 0.3641], ["N", 0.5, 0.8333, 0.3641], ["N", 0.5, 0.3333, 0.3641], ["N", 0.6667, 0.6667, 0.3641], ["N", 0.8333, 1.0, 0.3641], ["N", 0.6667, 0.1667, 0.3641], ["N", 0.8333, 0.5, 0.3641], ["N", 0.0, 0.8333, 0.3641], ["N", 1.0, 0.3333, 0.3641], ["H", 0.3333, 1.0, 0.3423], ["H", 0.1667, 0.1667, 0.3423], ["H", 0.3333, 0.5, 0.3423], ["H", 0.5, 0.8333, 0.3423], ["H", 0.6667, 0.6667, 0.3423], ["H", 0.6667, 0.1667, 0.3423], ["H", 0.8333, 0.5, 0.3423], ["H", 0.0, 0.8333, 0.3423], ["H", 1.0, 0.3333, 0.3423], ["Ga", 0.9992, 0.4931, 0.9998], ["Ga", 0.167, 0.8284, 0.9995], ["Ga", 0.9995, 0.9952, 0.0066], ["Ga", 0.1675, 0.3292, 0.9997], ["Ga", 0.3333, 0.6596, 0.0006], ["Ga", 0.3349, 0.1641, 0.0008], ["Ga", 0.5004, 0.4927, 0.9985], ["Ga", 0.6651, 0.8262, 0.9983], ["Ga", 0.5013, 0.9915, 0.0002], ["Ga", 0.668, 0.3294, 0.0004], ["Ga", 0.8311, 0.6603, 0.997], ["Ga", 0.8322, 0.162, 0.9981], ["N", 0.1658, 0.6618, 0.0134], ["N", 0.334, 0.9955, 0.0134], ["N", 0.1666, 0.162, 0.0141], ["N", 0.3349, 0.494, 0.0139], ["N", 0.5005, 0.8267, 0.014], ["N", 0.5014, 0.3299, 0.0142], ["N", 0.6661, 0.6618, 0.0128], ["N", 0.8315, 0.9947, 0.0129], ["N", 0.6662, 0.1607, 0.0137], ["N", 0.8347, 0.4975, 0.0134], ["N", 0.999, 0.8273, 0.0128], ["N", 0.9989, 0.3248, 0.0137], ["Ga", 0.1665, 0.6656, 0.0552], ["Ga", 0.3339, 0.9994, 0.0552], ["Ga", 0.1682, 0.168, 0.0563], ["Ga", 0.3344, 0.4995, 0.0553], ["Ga", 0.5002, 0.8325, 0.0555], ["Ga", 0.5009, 0.334, 0.0555], ["Ga", 0.6665, 0.6658, 0.0545], ["Ga", 0.8311, 0.9996, 0.0557], ["Ga", 0.6667, 0.1661, 0.0552], ["Ga", 0.8336, 0.4999, 0.055], ["Ga", 0.9995, 0.8302, 0.0557], ["Ga", 0.9997, 0.3321, 0.0552], ["N", 0.0, 0.5, 0.0692], ["N", 0.1667, 0.8333, 0.0692], ["N", 0.0, 0.0, 0.0692], ["N", 0.1667, 0.3333, 0.0692], ["N", 0.3333, 0.6667, 0.0692], ["N", 0.3333, 0.1667, 0.0692], ["N", 0.5, 0.5, 0.0692], ["N", 0.6667, 0.8333, 0.0692], ["N", 0.5, 0.0, 0.0692], ["N", 0.6667, 0.3333, 0.0692], ["N", 0.8333, 0.6667, 0.0692], ["N", 0.8333, 0.1667, 0.0692], ["Ga", 0.0, 0.5, 0.1111], ["Ga", 0.1667, 0.8333, 0.1111], ["Ga", 0.0, 0.0, 0.1111], ["Ga", 0.1667, 0.3333, 0.1111], ["Ga", 0.3333, 0.6667, 0.1111], ["Ga", 0.3333, 0.1667, 0.1111], ["Ga", 0.5, 0.5, 0.1111], ["Ga", 0.6667, 0.8333, 0.1111], ["Ga", 0.5, 0.0, 0.1111], ["Ga", 0.6667, 0.3333, 0.1111], ["Ga", 0.8333, 0.6667, 0.1111], ["Ga", 0.8333, 0.1667, 0.1111], ["N", 0.1667, 0.6667, 0.1248], ["N", 0.3333, 1.0, 0.1248], ["N", 0.1667, 0.1667, 0.1248], ["N", 0.3333, 0.5, 0.1248], ["N", 0.5, 0.8333, 0.1248], ["N", 0.5, 0.3333, 0.1248], ["N", 0.6667, 0.6667, 0.1248], ["N", 0.8333, 1.0, 0.1248], ["N", 0.6667, 0.1667, 0.1248], ["N", 0.8333, 0.5, 0.1248], ["N", 0.0, 0.8333, 0.1248], ["N", 1.0, 0.3333, 0.1248], ["Ga", 0.1667, 0.6667, 0.1666], ["Ga", 0.3333, 1.0, 0.1666], ["Ga", 0.1667, 0.1667, 0.1666], ["Ga", 0.3333, 0.5, 0.1666], ["Ga", 0.5, 0.8333, 0.1666], ["Ga", 0.5, 0.3333, 0.1666], ["Ga", 0.6667, 0.6667, 0.1666], ["Ga", 0.8333, 1.0, 0.1666], ["Ga", 0.6667, 0.1667, 0.1666], ["Ga", 0.8333, 0.5, 0.1666], ["Ga", 0.0, 0.8333, 0.1666], ["Ga", 1.0, 0.3333, 0.1666], ["N", 0.0, 0.5, 0.1803], ["N", 0.1667, 0.8333, 0.1803], ["N", 0.0, 0.0, 0.1803], ["N", 0.1667, 0.3333, 0.1803], ["N", 0.3333, 0.6667, 0.1803], ["N", 0.3333, 0.1667, 0.1803], ["N", 0.5, 0.5, 0.1803], ["N", 0.6667, 0.8333, 0.1803], ["N", 0.5, 0.0, 0.1803], ["N", 0.6667, 0.3333, 0.1803], ["N", 0.8333, 0.6667, 0.1803], ["N", 0.8333, 0.1667, 0.1803], ["Ga", 0.0, 0.5, 0.2221], ["Ga", 0.1667, 0.8333, 0.2221], ["Ga", 0.0, 0.0, 0.2221], ["Ga", 0.1667, 0.3333, 0.2221], ["Ga", 0.3333, 0.6667, 0.2221], ["Ga", 0.3333, 0.1667, 0.2221], ["Ga", 0.5, 0.5, 0.2221], ["Ga", 0.6667, 0.8333, 0.2221], ["Ga", 0.5, 0.0, 0.2221], ["Ga", 0.6667, 0.3333, 0.2221], ["Ga", 0.8333, 0.6667, 0.2221], ["Ga", 0.8333, 0.1667, 0.2221], ["N", 0.1667, 0.6667, 0.2358], ["N", 0.3333, 1.0, 0.2358], ["N", 0.1667, 0.1667, 0.2358], ["N", 0.3333, 0.5, 0.2358], ["N", 0.5, 0.8333, 0.2358], ["N", 0.5, 0.3333, 0.2358], ["N", 0.6667, 0.6667, 0.2358], ["N", 0.8333, 1.0, 0.2358], ["N", 0.6667, 0.1667, 0.2358], ["N", 0.8333, 0.5, 0.2358], ["N", 0.0, 0.8333, 0.2358], ["N", 1.0, 0.3333, 0.2358], ["H", 0.3333, 1.0, 0.2576], ["H", 0.1667, 0.1667, 0.2576], ["H", 0.3333, 0.5, 0.2576], ["H", 0.5, 0.8333, 0.2576], ["H", 0.6667, 0.6667, 0.2576], ["H", 0.6667, 0.1667, 0.2576], ["H", 0.8333, 0.5, 0.2576], ["H", 0.0, 0.8333, 0.2576], ["H", 1.0, 0.3333, 0.2576], ["Sc", 0.8094, 0.6089, 0.8356], ["O", 0.5153, 0.0685, 0.7426], ["O", 0.3627, 0.2486, 0.8308], ["O", 0.1649, 0.5804, 0.8592], ["O", 0.8207, 0.6075, 0.7881], ["Sc", 0.5451, 0.2491, 0.8322], ["O", 0.2027, 0.6158, 0.7807], ["Sc", 0.6808, 0.9846, 0.9321], ["O", 0.5206, 0.5455, 0.6404], ["O", 0.025, 0.1512, 0.6924], ["Sc", 0.9092, 0.243, 0.7152], ["Sc", 0.4503, 0.4595, 0.8202], ["O", 0.1412, 0.0642, 0.7893], ["O", 0.1941, 0.8338, 0.7858], ["Sc", 0.005, 0.5153, 0.8871], ["O", 0.6186, 0.4602, 0.838], ["Sc", 0.0088, 0.8447, 0.6604], ["O", 0.9941, 0.5179, 0.6377], ["O", 0.8856, 0.7664, 0.8705], ["O", 0.0917, 0.3972, 0.7425], ["O", 0.3795, 0.5565, 0.8445], ["O", 0.9949, 0.6089, 0.7402], ["O", 0.6558, 0.4712, 0.75], ["O", 0.6455, 0.1536, 0.9142], ["O", 0.3475, 0.3535, 0.6885], ["O", 0.6659, 0.6445, 0.9128], ["O", 0.7388, 0.2919, 0.8128], ["Sc", 0.0147, 0.1644, 0.888], ["Sc", 0.4768, 0.1346, 0.9425], ["Sc", 0.8342, 0.3199, 0.9367], ["Sc", 0.4623, 0.3911, 0.7247], ["O", 0.524, 0.2801, 0.9104], ["O", 0.3618, 0.4679, 0.7444], ["B", 0.3795, 0.726, 0.6884], ["Sc", 0.3089, 0.0558, 0.7731], ["O", 0.7547, 0.0899, 0.6936], ["B", 0.8575, 0.0182, 0.7626], ["O", 0.8207, 0.6526, 0.9586], ["O", 0.8625, 0.8578, 0.688], ["Sc", 0.6916, 0.1834, 0.6628], ["O", 0.2333, 0.3527, 0.7996], ["Sc", 0.8506, 0.0228, 0.6641], ["O", 0.811, 0.3131, 0.7488], ["Sc", 0.6895, 0.4967, 0.9341], ["O", 0.0905, 0.278, 0.8503], ["B", 0.5866, 0.2135, 0.8956], ["O", 0.2888, 0.7793, 0.7445], ["O", 0.1768, 0.1989, 0.9065], ["Sc", 0.3471, 0.5024, 0.6621], ["Sc", 0.2705, 0.5753, 0.7391], ["O", 0.6658, 0.3195, 0.9609], ["Sc", 0.8588, 0.817, 0.9135], ["O", 0.9706, 0.1285, 0.7471], ["Sc", 0.1617, 0.1678, 0.8277], ["Sc", 0.1722, 0.4591, 0.8294], ["O", 0.6587, 0.828, 0.9589], ["Sc", 0.8056, 0.483, 0.7226], ["O", 0.3239, 0.1477, 0.6401], ["O", 0.4979, 0.9751, 0.9602], ["O", 0.341, 0.1752, 0.9618], ["O", 0.1874, 0.3313, 0.9609], ["B", 0.9565, 0.8741, 0.851], ["Sc", 0.673, 0.6891, 0.6672], ["O", 0.8282, 0.1595, 0.6385], ["O", 0.0157, 0.0167, 0.64], ["Sc", 0.1592, 0.657, 0.6582], ["Sc", 0.6714, 0.1598, 0.777], ["O", 0.3062, 0.6375, 0.6377], ["B", 0.6852, 0.5475, 0.7758], ["O", 0.4844, 0.7966, 0.9107], ["O", 0.5825, 0.5593, 0.7885], ["O", 0.947, 0.8227, 0.8234], ["O", 0.863, 0.8963, 0.7598], ["O", 0.0229, 0.0127, 0.8567], ["Sc", 0.1615, 0.4734, 0.938], ["O", 0.3395, 0.4992, 0.9133], ["O", 0.8094, 0.1441, 0.959], ["Sc", 0.3467, 0.0023, 0.6611], ["O", 0.8351, 0.3658, 0.6911], ["Sc", 0.9932, 0.839, 0.781], ["O", 0.7053, 0.8505, 0.6411], ["O", 0.1767, 0.8257, 0.9603], ["O", 0.4851, 0.1222, 0.7954], ["O", 0.1996, 0.3358, 0.64], ["Sc", 0.3339, 0.8037, 0.9356], ["B", 0.5155, 0.1012, 0.717], ["Sc", 0.3179, 0.3084, 0.9333], ["O", 0.7021, 0.5342, 0.692], ["O", 0.016, 0.6828, 0.6836], ["O", 0.8326, 0.6771, 0.64], ["O", 0.9957, 0.3456, 0.9074], ["B", 0.866, 0.3878, 0.8238], ["O", 0.4937, 0.7104, 0.6862], ["B", 0.2299, 0.7476, 0.7721], ["O", 0.2515, 0.5936, 0.6941], ["Sc", 0.1409, 0.7846, 0.7178], ["O", 0.3324, 0.6486, 0.9611], ["O", 0.3332, 0.216, 0.7464], ["Sc", 0.1948, 0.1851, 0.6662], ["Sc", 0.8274, 0.5054, 0.6609], ["O", 0.5165, 0.0329, 0.6398], ["O", 0.9807, 0.4036, 0.8091], ["O", 0.5045, 0.4829, 0.9585], ["Sc", 0.3396, 0.6275, 0.8821], ["O", 0.6899, 0.3393, 0.6391], ["O", 0.1006, 0.9073, 0.7414], ["Sc", 0.5164, 0.6506, 0.9358], ["O", 0.8827, 0.4773, 0.8461], ["O", 0.1668, 0.9835, 0.6869], ["B", 0.17, 0.9018, 0.9361], ["O", 0.2989, 0.9641, 0.9218], ["Sc", 0.9916, 0.4659, 0.7681], ["Sc", 0.1928, 0.2754, 0.761], ["O", 0.9983, 0.4572, 0.9616], ["O", 0.836, 0.987, 0.9081], ["O", 0.5789, 0.187, 0.8679], ["O", 0.1791, 0.837, 0.6384], ["O", 0.1864, 0.6379, 0.912], ["O", 0.8342, 0.4722, 0.9113], ["O", 0.3443, 0.8303, 0.6855], ["Sc", 0.9948, 0.9831, 0.7194], ["O", 0.7604, 0.0405, 0.775], ["O", 0.0523, 0.894, 0.9274], ["O", 0.5088, 0.1441, 0.6921]]}, "structure_after_r2scan": {"lattice_angstrom": [[9.567, 5.524, 0.0], [-9.567, 5.524, 0.0], [0.0, 0.0, 46.765]], "sites_fractional": [["Ga", 0.0, 0.5014, 0.5992], ["Ga", 0.1703, 0.8351, 0.5979], ["Ga", 0.0039, 0.0062, 0.6001], ["Ga", 0.1709, 0.3344, 0.6013], ["Ga", 0.3333, 0.6646, 0.5992], ["Ga", 0.3342, 0.1674, 0.6016], ["Ga", 0.5039, 0.5053, 0.6008], ["Ga", 0.6714, 0.8375, 0.6014], ["Ga", 0.5054, 0.0051, 0.6001], ["Ga", 0.668, 0.3341, 0.5998], ["Ga", 0.8331, 0.6695, 0.5992], ["Ga", 0.8354, 0.1698, 0.5994], ["N", 0.1677, 0.6677, 0.5854], ["N", 0.3371, 0.003, 0.5862], ["N", 0.1701, 0.169, 0.5864], ["N", 0.3357, 0.4993, 0.586], ["N", 0.5024, 0.835, 0.5876], ["N", 0.5006, 0.3354, 0.5877], ["N", 0.6685, 0.6707, 0.5861], ["N", 0.8368, 0.0033, 0.5862], ["N", 0.6699, 0.1699, 0.5855], ["N", 0.8334, 0.5028, 0.5859], ["N", 0.0021, 0.837, 0.5868], ["N", 0.0047, 0.336, 0.587], ["Ga", 0.1668, 0.6666, 0.5441], ["Ga", 0.3344, 0.0012, 0.5446], ["Ga", 0.1674, 0.1673, 0.5448], ["Ga", 0.3335, 0.4993, 0.5446], ["Ga", 0.5007, 0.8338, 0.5452], ["Ga", 0.4997, 0.3336, 0.5453], ["Ga", 0.6665, 0.6672, 0.5446], ["Ga", 0.8337, 0.0002, 0.5447], ["Ga", 0.6671, 0.1671, 0.5443], ["Ga", 0.8331, 0.5003, 0.5444], ["Ga", 1.0, 0.834, 0.5446], ["Ga", 0.0012, 0.3336, 0.5449], ["N", 0.0, 0.5, 0.5307], ["N", 0.1667, 0.8333, 0.5307], ["N", 0.0, 0.0, 0.5307], ["N", 0.1667, 0.3333, 0.5307], ["N", 0.3333, 0.6667, 0.5307], ["N", 0.3333, 0.1667, 0.5307], ["N", 0.5, 0.5, 0.5307], ["N", 0.6667, 0.8333, 0.5307], ["N", 0.5, 0.0, 0.5307], ["N", 0.6667, 0.3333, 0.5307], ["N", 0.8333, 0.6667, 0.5307], ["N", 0.8333, 0.1667, 0.5307], ["Ga", 0.0, 0.5, 0.4889], ["Ga", 0.1667, 0.8333, 0.4889], ["Ga", 0.0, 0.0, 0.4889], ["Ga", 0.1667, 0.3333, 0.4889], ["Ga", 0.3333, 0.6667, 0.4889], ["Ga", 0.3333, 0.1667, 0.4889], ["Ga", 0.5, 0.5, 0.4889], ["Ga", 0.6667, 0.8333, 0.4889], ["Ga", 0.5, 0.0, 0.4889], ["Ga", 0.6667, 0.3333, 0.4889], ["Ga", 0.8333, 0.6667, 0.4889], ["Ga", 0.8333, 0.1667, 0.4889], ["N", 0.1667, 0.6667, 0.4752], ["N", 0.3333, 1.0, 0.4752], ["N", 0.1667, 0.1667, 0.4752], ["N", 0.3333, 0.5, 0.4752], ["N", 0.5, 0.8333, 0.4752], ["N", 0.5, 0.3333, 0.4752], ["N", 0.6667, 0.6667, 0.4752], ["N", 0.8333, 1.0, 0.4752], ["N", 0.6667, 0.1667, 0.4752], ["N", 0.8333, 0.5, 0.4752], ["N", 0.0, 0.8333, 0.4752], ["N", 1.0, 0.3333, 0.4752], ["Ga", 0.1667, 0.6667, 0.4334], ["Ga", 0.3333, 1.0, 0.4334], ["Ga", 0.1667, 0.1667, 0.4334], ["Ga", 0.3333, 0.5, 0.4334], ["Ga", 0.5, 0.8333, 0.4334], ["Ga", 0.5, 0.3333, 0.4334], ["Ga", 0.6667, 0.6667, 0.4334], ["Ga", 0.8333, 1.0, 0.4334], ["Ga", 0.6667, 0.1667, 0.4334], ["Ga", 0.8333, 0.5, 0.4334], ["Ga", 0.0, 0.8333, 0.4334], ["Ga", 1.0, 0.3333, 0.4334], ["N", 0.0, 0.5, 0.4197], ["N", 0.1667, 0.8333, 0.4197], ["N", 0.0, 0.0, 0.4197], ["N", 0.1667, 0.3333, 0.4197], ["N", 0.3333, 0.6667, 0.4197], ["N", 0.3333, 0.1667, 0.4197], ["N", 0.5, 0.5, 0.4197], ["N", 0.6667, 0.8333, 0.4197], ["N", 0.5, 0.0, 0.4197], ["N", 0.6667, 0.3333, 0.4197], ["N", 0.8333, 0.6667, 0.4197], ["N", 0.8333, 0.1667, 0.4197], ["Ga", 0.0, 0.5, 0.3778], ["Ga", 0.1667, 0.8333, 0.3778], ["Ga", 0.0, 0.0, 0.3778], ["Ga", 0.1667, 0.3333, 0.3778], ["Ga", 0.3333, 0.6667, 0.3778], ["Ga", 0.3333, 0.1667, 0.3778], ["Ga", 0.5, 0.5, 0.3778], ["Ga", 0.6667, 0.8333, 0.3778], ["Ga", 0.5, 0.0, 0.3778], ["Ga", 0.6667, 0.3333, 0.3778], ["Ga", 0.8333, 0.6667, 0.3778], ["Ga", 0.8333, 0.1667, 0.3778], ["N", 0.1667, 0.6667, 0.3641], ["N", 0.3333, 1.0, 0.3641], ["N", 0.1667, 0.1667, 0.3641], ["N", 0.3333, 0.5, 0.3641], ["N", 0.5, 0.8333, 0.3641], ["N", 0.5, 0.3333, 0.3641], ["N", 0.6667, 0.6667, 0.3641], ["N", 0.8333, 1.0, 0.3641], ["N", 0.6667, 0.1667, 0.3641], ["N", 0.8333, 0.5, 0.3641], ["N", 0.0, 0.8333, 0.3641], ["N", 1.0, 0.3333, 0.3641], ["H", 0.3333, 1.0, 0.3423], ["H", 0.1667, 0.1667, 0.3423], ["H", 0.3333, 0.5, 0.3423], ["H", 0.5, 0.8333, 0.3423], ["H", 0.6667, 0.6667, 0.3423], ["H", 0.6667, 0.1667, 0.3423], ["H", 0.8333, 0.5, 0.3423], ["H", 0.0, 0.8333, 0.3423], ["H", 1.0, 0.3333, 0.3423], ["Ga", 0.9969, 0.4964, 0.0002], ["Ga", 0.1644, 0.8316, 0.0004], ["Ga", 0.9981, 0.9983, 0.006], ["Ga", 0.1652, 0.3329, 0.9997], ["Ga", 0.331, 0.6632, 0.0006], ["Ga", 0.3322, 0.1682, 0.001], ["Ga", 0.4976, 0.4965, 0.9985], ["Ga", 0.6632, 0.8295, 0.998], ["Ga", 0.499, 0.9956, 0.0002], ["Ga", 0.6652, 0.3329, 0.0007], ["Ga", 0.8292, 0.6644, 0.9969], ["Ga", 0.8296, 0.1658, 0.9982], ["N", 0.1641, 0.665, 0.0137], ["N", 0.3321, 0.9994, 0.0135], ["N", 0.1643, 0.1656, 0.0141], ["N", 0.3328, 0.4977, 0.0138], ["N", 0.499, 0.8304, 0.0137], ["N", 0.4991, 0.3338, 0.0143], ["N", 0.664, 0.6652, 0.0127], ["N", 0.8299, 0.9979, 0.0126], ["N", 0.6641, 0.1643, 0.0138], ["N", 0.8325, 0.5012, 0.0134], ["N", 0.9964, 0.8303, 0.0132], ["N", 0.9969, 0.328, 0.0138], ["Ga", 0.1664, 0.6659, 0.0553], ["Ga", 0.3338, 0.0001, 0.0553], ["Ga", 0.1678, 0.1683, 0.0562], ["Ga", 0.3341, 0.5, 0.0552], ["Ga", 0.5, 0.8329, 0.0553], ["Ga", 0.5006, 0.3345, 0.0555], ["Ga", 0.6661, 0.6662, 0.0544], ["Ga", 0.8308, 0.9999, 0.0555], ["Ga", 0.6663, 0.1666, 0.0553], ["Ga", 0.8333, 0.5005, 0.055], ["Ga", 0.999, 0.8308, 0.0557], ["Ga", 0.9994, 0.3324, 0.0551], ["N", 0.0, 0.5, 0.0692], ["N", 0.1667, 0.8333, 0.0692], ["N", 0.0, 0.0, 0.0692], ["N", 0.1667, 0.3333, 0.0692], ["N", 0.3333, 0.6667, 0.0692], ["N", 0.3333, 0.1667, 0.0692], ["N", 0.5, 0.5, 0.0692], ["N", 0.6667, 0.8333, 0.0692], ["N", 0.5, 0.0, 0.0692], ["N", 0.6667, 0.3333, 0.0692], ["N", 0.8333, 0.6667, 0.0692], ["N", 0.8333, 0.1667, 0.0692], ["Ga", 0.0, 0.5, 0.1111], ["Ga", 0.1667, 0.8333, 0.1111], ["Ga", 0.0, 0.0, 0.1111], ["Ga", 0.1667, 0.3333, 0.1111], ["Ga", 0.3333, 0.6667, 0.1111], ["Ga", 0.3333, 0.1667, 0.1111], ["Ga", 0.5, 0.5, 0.1111], ["Ga", 0.6667, 0.8333, 0.1111], ["Ga", 0.5, 0.0, 0.1111], ["Ga", 0.6667, 0.3333, 0.1111], ["Ga", 0.8333, 0.6667, 0.1111], ["Ga", 0.8333, 0.1667, 0.1111], ["N", 0.1667, 0.6667, 0.1248], ["N", 0.3333, 1.0, 0.1248], ["N", 0.1667, 0.1667, 0.1248], ["N", 0.3333, 0.5, 0.1248], ["N", 0.5, 0.8333, 0.1248], ["N", 0.5, 0.3333, 0.1248], ["N", 0.6667, 0.6667, 0.1248], ["N", 0.8333, 1.0, 0.1248], ["N", 0.6667, 0.1667, 0.1248], ["N", 0.8333, 0.5, 0.1248], ["N", 0.0, 0.8333, 0.1248], ["N", 1.0, 0.3333, 0.1248], ["Ga", 0.1667, 0.6667, 0.1666], ["Ga", 0.3333, 1.0, 0.1666], ["Ga", 0.1667, 0.1667, 0.1666], ["Ga", 0.3333, 0.5, 0.1666], ["Ga", 0.5, 0.8333, 0.1666], ["Ga", 0.5, 0.3333, 0.1666], ["Ga", 0.6667, 0.6667, 0.1666], ["Ga", 0.8333, 1.0, 0.1666], ["Ga", 0.6667, 0.1667, 0.1666], ["Ga", 0.8333, 0.5, 0.1666], ["Ga", 0.0, 0.8333, 0.1666], ["Ga", 1.0, 0.3333, 0.1666], ["N", 0.0, 0.5, 0.1803], ["N", 0.1667, 0.8333, 0.1803], ["N", 0.0, 0.0, 0.1803], ["N", 0.1667, 0.3333, 0.1803], ["N", 0.3333, 0.6667, 0.1803], ["N", 0.3333, 0.1667, 0.1803], ["N", 0.5, 0.5, 0.1803], ["N", 0.6667, 0.8333, 0.1803], ["N", 0.5, 0.0, 0.1803], ["N", 0.6667, 0.3333, 0.1803], ["N", 0.8333, 0.6667, 0.1803], ["N", 0.8333, 0.1667, 0.1803], ["Ga", 0.0, 0.5, 0.2221], ["Ga", 0.1667, 0.8333, 0.2221], ["Ga", 0.0, 0.0, 0.2221], ["Ga", 0.1667, 0.3333, 0.2221], ["Ga", 0.3333, 0.6667, 0.2221], ["Ga", 0.3333, 0.1667, 0.2221], ["Ga", 0.5, 0.5, 0.2221], ["Ga", 0.6667, 0.8333, 0.2221], ["Ga", 0.5, 0.0, 0.2221], ["Ga", 0.6667, 0.3333, 0.2221], ["Ga", 0.8333, 0.6667, 0.2221], ["Ga", 0.8333, 0.1667, 0.2221], ["N", 0.1667, 0.6667, 0.2358], ["N", 0.3333, 1.0, 0.2358], ["N", 0.1667, 0.1667, 0.2358], ["N", 0.3333, 0.5, 0.2358], ["N", 0.5, 0.8333, 0.2358], ["N", 0.5, 0.3333, 0.2358], ["N", 0.6667, 0.6667, 0.2358], ["N", 0.8333, 1.0, 0.2358], ["N", 0.6667, 0.1667, 0.2358], ["N", 0.8333, 0.5, 0.2358], ["N", 0.0, 0.8333, 0.2358], ["N", 1.0, 0.3333, 0.2358], ["H", 0.3333, 1.0, 0.2576], ["H", 0.1667, 0.1667, 0.2576], ["H", 0.3333, 0.5, 0.2576], ["H", 0.5, 0.8333, 0.2576], ["H", 0.6667, 0.6667, 0.2576], ["H", 0.6667, 0.1667, 0.2576], ["H", 0.8333, 0.5, 0.2576], ["H", 0.0, 0.8333, 0.2576], ["H", 1.0, 0.3333, 0.2576], ["Sc", 0.7892, 0.6295, 0.8382], ["O", 0.4899, 0.09, 0.7453], ["O", 0.3424, 0.2606, 0.8294], ["O", 0.1496, 0.5948, 0.86], ["O", 0.7952, 0.6316, 0.7899], ["Sc", 0.5304, 0.2731, 0.8343], ["O", 0.1818, 0.6357, 0.7789], ["Sc", 0.6694, 0.9923, 0.9324], ["O", 0.5143, 0.5391, 0.6399], ["O", 0.0154, 0.1435, 0.6948], ["Sc", 0.8906, 0.2515, 0.7161], ["Sc", 0.4272, 0.4729, 0.8198], ["O", 0.1126, 0.0758, 0.7903], ["O", 0.1785, 0.8577, 0.7825], ["Sc", 0.9924, 0.5274, 0.8882], ["O", 0.5959, 0.4823, 0.8395], ["Sc", 0.0034, 0.8428, 0.6606], ["O", 0.9916, 0.517, 0.6382], ["O", 0.8769, 0.7845, 0.8735], ["O", 0.0693, 0.4068, 0.7422], ["O", 0.36, 0.5707, 0.8443], ["O", 0.9669, 0.6151, 0.7411], ["O", 0.6419, 0.4857, 0.7506], ["O", 0.6355, 0.1629, 0.9146], ["O", 0.3393, 0.3504, 0.6903], ["O", 0.657, 0.6534, 0.9134], ["O", 0.7213, 0.3296, 0.8122], ["Sc", 0.9998, 0.1763, 0.8893], ["Sc", 0.4687, 0.1424, 0.9428], ["Sc", 0.8257, 0.3277, 0.9375], ["Sc", 0.4407, 0.401, 0.728], ["O", 0.5145, 0.29, 0.9111], ["O", 0.3333, 0.4754, 0.7451], ["B", 0.3828, 0.7225, 0.6865], ["Sc", 0.2954, 0.0805, 0.7782], ["O", 0.7503, 0.0879, 0.6939], ["B", 0.824, 0.0347, 0.7676], ["O", 0.8141, 0.6637, 0.9585], ["O", 0.8479, 0.8537, 0.6872], ["Sc", 0.6831, 0.1803, 0.6627], ["O", 0.2063, 0.3639, 0.8001], ["Sc", 0.8463, 0.023, 0.6631], ["O", 0.7908, 0.3216, 0.7491], ["Sc", 0.6786, 0.5046, 0.9346], ["O", 0.0699, 0.292, 0.8513], ["B", 0.5799, 0.2266, 0.8962], ["O", 0.2616, 0.7918, 0.7411], ["O", 0.1676, 0.2138, 0.906], ["Sc", 0.3409, 0.4942, 0.6617], ["Sc", 0.2469, 0.5857, 0.7378], ["O", 0.6577, 0.3273, 0.9613], ["Sc", 0.8482, 0.8285, 0.9177], ["O", 0.9317, 0.1384, 0.75], ["Sc", 0.1394, 0.1822, 0.8286], ["Sc", 0.1506, 0.4716, 0.8301], ["O", 0.6552, 0.8348, 0.9585], ["Sc", 0.7848, 0.485, 0.7226], ["O", 0.3166, 0.1418, 0.6408], ["O", 0.4907, 0.9827, 0.9603], ["O", 0.3348, 0.1842, 0.9621], ["O", 0.1806, 0.3394, 0.9609], ["B", 0.9456, 0.8903, 0.8537], ["Sc", 0.666, 0.6865, 0.6664], ["O", 0.8244, 0.1614, 0.6387], ["O", 0.0125, 0.0151, 0.6406], ["Sc", 0.1571, 0.6561, 0.6591], ["Sc", 0.6503, 0.1824, 0.7791], ["O", 0.2969, 0.627, 0.6373], ["B", 0.664, 0.5624, 0.7763], ["O", 0.4741, 0.8064, 0.9111], ["O", 0.5523, 0.5645, 0.7871], ["O", 0.9352, 0.8383, 0.8261], ["O", 0.8221, 0.9091, 0.7653], ["O", 0.0106, 0.0295, 0.8585], ["Sc", 0.1528, 0.4797, 0.938], ["O", 0.3297, 0.5091, 0.9129], ["O", 0.8005, 0.1518, 0.9594], ["Sc", 0.3414, 0.9935, 0.6609], ["O", 0.8218, 0.3646, 0.6918], ["Sc", 0.9635, 0.8557, 0.7828], ["O", 0.7024, 0.8514, 0.6402], ["O", 0.168, 0.8313, 0.9612], ["O", 0.4697, 0.1388, 0.7992], ["O", 0.1928, 0.3254, 0.6407], ["Sc", 0.3221, 0.8111, 0.936], ["B", 0.4952, 0.1062, 0.7188], ["Sc", 0.3098, 0.3159, 0.9328], ["O", 0.6982, 0.5393, 0.6907], ["O", 0.009, 0.6807, 0.6838], ["O", 0.8314, 0.6771, 0.6395], ["O", 0.9851, 0.356, 0.908], ["B", 0.8488, 0.4158, 0.8243], ["O", 0.4941, 0.7015, 0.6852], ["B", 0.2087, 0.7658, 0.7692], ["O", 0.2524, 0.5928, 0.6931], ["Sc", 0.1071, 0.8009, 0.7184], ["O", 0.3251, 0.6564, 0.9611], ["O", 0.3135, 0.2291, 0.7501], ["Sc", 0.1894, 0.178, 0.6685], ["Sc", 0.824, 0.5052, 0.6607], ["O", 0.5152, 0.035, 0.6391], ["O", 0.9624, 0.4257, 0.8103], ["O", 0.4964, 0.4911, 0.9585], ["Sc", 0.3261, 0.6398, 0.8822], ["O", 0.6868, 0.3382, 0.639], ["O", 0.0351, 0.9023, 0.7405], ["Sc", 0.5056, 0.6582, 0.9355], ["O", 0.8657, 0.4999, 0.8475], ["O", 0.1707, 0.971, 0.687], ["B", 0.1608, 0.9144, 0.9385], ["O", 0.2865, 0.9729, 0.9231], ["Sc", 0.9718, 0.4779, 0.7683], ["Sc", 0.1645, 0.2832, 0.7617], ["O", 0.9909, 0.4645, 0.9619], ["O", 0.8266, 0.9975, 0.9095], ["O", 0.5769, 0.2073, 0.8683], ["O", 0.1728, 0.8317, 0.6382], ["O", 0.1747, 0.6463, 0.9128], ["O", 0.8221, 0.4788, 0.9123], ["O", 0.3557, 0.8283, 0.6818], ["Sc", 0.9262, 0.9749, 0.7225], ["O", 0.7331, 0.061, 0.7813], ["O", 0.0449, 0.9175, 0.9324], ["O", 0.4996, 0.1353, 0.6926]]}, "definitions": "The barrier for holes is the channel's valence edge less the insulator's, and that for electrons is the insulator's conduction edge less the channel's. By our own rule, the glass's valence edge passes over one filled level for every 20 anions, which in oxides usually puts it 0.2 to 0.7 eV under the highest, and with nitrogen can put it further. Its conduction edge passes over up to as many empty levels that are spread over fewer than ten atoms.", "run_times": ["r²SCAN and HSE06 on the channel's crystal (4 atoms): 11 s on 16 vCPUs (Intel Xeon).", "melt, quench and vibrations of the glass with PET-MAD, 6 runs (110 atoms): 2,205 to 3,128 s each on 4 vCPUs (AMD EPYC).", "r²SCAN relaxation of the glass in the DFT code, 6 runs (110 atoms): 104 to 653 s each on 16 vCPUs (AMD EPYC, Intel Xeon).", "levels of the glass in the DFT code, once with HSE06 and twice with dielectric-dependent PBE0, 6 runs (110 atoms): 317 to 787 s each on 16 vCPUs (AMD EPYC, Intel Xeon).", "melt and quench of the insulator on the channel with PET-MAD, 10 runs (292 atoms): 1,120 to 2,130 s each on 16 vCPUs (AMD EPYC, Intel Xeon).", "r²SCAN relaxation of the stack in the DFT code, 10 runs (382 atoms): 392 to 1,082 s each on 16 vCPUs (AMD EPYC, Intel Xeon)."]}